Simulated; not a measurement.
{"formula": "BaSr7Cu4Co4O24", "space_group": "Cm", "property": "magnetic ground state among collinear orders", "method": {"name": "r²SCAN+U (U = 2.3 eV on Co)", "program": "dft", "known_error": "On oxides and halides with a U in our tests, it told rightly whether a magnet has a net moment or is an antiferromagnet in 158 of 184, missed measured ordered moments by 0.3 μB on average, and gave an order to 10 of 11 that really have none. Its competing phases and elements may have used any of our builds. Put on one zero, their energies agreed within 0.13 meV per atom in nine of ten, but about one magnetic run in fifty ended in another state."}, "notes": ["The moments are spins alone, and a site's is that within a sphere whose radius is about 0.4 of its atom's shortest bond.", "A label such as Cu2 counts that element's sites, in the structure's order.", "Moments that are too large can reverse the polarisation's sign, as they do in iron.", "With a U, an order of the d orbitals can distort a crystal far more than it really does."], "caution": "Some of these results are doubtful; see the notes after them.", "values": {"magnetic_order": "ferrimagnetic", "kind_of_order_is_decided_in_this_method": true, "net_moment_μB_per_formula_unit": 11.9, "magnetisation_T": 0.3, "site_moments_μB": {"Cu2": 0.13, "Cu3": -0.28, "Cu1": -0.14, "Co1": 2.28, "Co3": 2.35, "Co2": 2.34, "O7": 0.11, "O4": 0.1, "O5": 0.07, "O2": 0.08, "O12": 0.08, "O1": 0.09, "O9": 0.11, "O3": 0.09, "O14": 0.15, "O6": 0.09, "O11": 0.05, "O8": 0.05, "O10": 0.08, "O13": 0.13}, "spin_polarisation_at_fermi_level_percent": -52, "list_of_orders": [{"order": "parallel spins on Co1, Co3 and Co2 with Cu3 opposed", "energy_meV_per_magnetic_atom": 0}, {"order": "spins opposed in none of the Co1–Co2 pairs at 3.81 Å, all at 3.84 Å, none of the Co1–Co3 pairs at 3.84 Å and none at 3.87 Å", "energy_meV_per_magnetic_atom": 35}, {"order": "spins opposed in all of the Co1–Co2 pairs at 3.81 Å, all at 3.84 Å, none of the Co1–Co3 pairs at 3.84 Å and none at 3.87 Å", "energy_meV_per_magnetic_atom": 69}, {"order": "spins opposed in all of the Co1–Co2 pairs at 3.81 Å, all at 3.84 Å, all of the Co1–Co3 pairs at 3.84 Å and all at 3.87 Å", "energy_meV_per_magnetic_atom": 149}]}, "structure": {"cell": {"a": 10.911, "b": 10.903, "c": 7.646, "beta": 90.01}, "sites": [["Ba", "2a", 0, 0, 0], ["Sr", "2a", 0.0008, 0, 0.502], ["Sr", "2a", 0.4962, 0, 0.0006], ["Sr", "2a", 0.4957, 0, 0.5025], ["Sr", "4b", 0.2484, 0.248, 0.5023], ["Sr", "4b", 0.2485, 0.2478, 0.0001], ["Cu", "2a", 0.2486, 0, 0.2518], ["Cu", "2a", 0.2489, 0, 0.7508], ["Cu", "4b", 0.4981, 0.2496, 0.7509], ["Co", "2a", 0.7469, 0, 0.2525], ["Co", "2a", 0.7468, 0, 0.7507], ["Co", "4b", 0.498, 0.2491, 0.2525], ["O", "2a", 0.25, 0, 0.5017], ["O", "2a", 0.2542, 0, 0.0009], ["O", "2a", 0.745, 0, 0.0014], ["O", "2a", 0.7462, 0, 0.5019], ["O", "4b", 0.1255, 0.1285, 0.745], ["O", "4b", 0.1246, 0.3762, 0.7511], ["O", "4b", 0.1252, 0.379, 0.2523], ["O", "4b", 0.1269, 0.1281, 0.2561], ["O", "4b", 0.3684, 0.3769, 0.2552], ["O", "4b", 0.3687, 0.3736, 0.7456], ["O", "4b", 0.3734, 0.1241, 0.2526], ["O", "4b", 0.3751, 0.1246, 0.7501], ["O", "4b", 0.498, 0.2463, 0.0118], ["O", "4b", 0.4979, 0.2491, 0.4916]], "relaxed_in": "r²SCAN+U (U = 2.3 eV on Co)", "starting_structure": "a calculated one from the Materials Project"}, "ground_state": {"method": "r²SCAN+U", "program": "dft", "energy_above_hull_meV_per_atom": 118}, "notes_on_the_results": {"notes": ["By their coarse meshes of k-points, the list's energies can be several meV off.", "The polarisation is averaged over about 0.1 eV, and is negative since it favours the minority spin.", "The crystal's structure is within 0.1 Å of space group R3m.", "The crystal's relaxation began in space group R3m with 40 atoms in the primitive cell, and didn't keep that symmetry.", "The pairs that O bridges at over 140° are Co–O–Co at 3.81 to 3.87 Å (179 to 180°), all parallel; and Co–O–Cu at 3.81 to 3.87 Å (177 to 180°), all opposed.", "This is the lowest state found from 19 collinear starts. The list's distances and energies, per Co, are from rougher runs with fewer k-points, on the structure relaxed from parallel spins. The list leaves out further states, from +80 up.", "The electrons with a U may settle in several states, and this is the lowest that a search found in this cell. The orbitals with a U have less symmetry than the starting structure, and the atoms were free to follow. A run that starts from free atoms' orbitals, with high parallel spins, ends instead in another metallic state. That lies 7 meV per atom above the lowest state that a search of the orbitals finds, with both on a starting guess that a learned potential had relaxed and DFT hadn't.", "The crystal comes out as a metal with its U, which suits insulators: a U favours moments, and an order of charges or orbitals that would open a gap can be missed."]}}